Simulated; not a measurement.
{"formula": "Ac3Al4Si6", "space_group": "P-3m1", "property": "relaxed structure and formation energy", "method": {"name": "r²SCAN", "program": "dft", "known_error": "On alloys and other crystals with few anions or none in our tests, it missed measured formation enthalpies by 0.05 eV per atom and volumes by 1.5% on average."}, "notes": ["A learned potential took the relaxation's first steps, and DFT finished it. No distortion of lower symmetry was looked for, except any that an order of spins or orbitals brings, so the crystal may be unstable against one.", "The values with spin–orbit coupling rest on a further run, with no atom moved. All the others leave it out.", "The hull is built from a list of measured and predicted phases of these elements, in the same method. Most of those were relaxed by a learned potential and then loosely by DFT, which in a few left the potential's cell as it was.", "The states at the Fermi level are averaged over about 0.1 eV.", "A label such as Ac1 counts that element's sites, in the structure's order.", "The formation energy is relative to fcc Ac, fcc Al and diamond Si.", "Our list of phases has no other structure of this formula, so none was compared.", "Actinium has no stable isotope, so this crystal is radioactive."], "structure": {"cell": {"a": 4.252, "c": 19.237}, "sites": [["Ac", "1a", 0, 0, 0], ["Ac", "2c", 0, 0, 0.3846], ["Al", "2d", "1/3", "2/3", 0.1407], ["Al", "2d", "1/3", "2/3", 0.7611], ["Si", "2d", "1/3", "2/3", 0.2729], ["Si", "2d", "1/3", "2/3", 0.5026], ["Si", "2d", "1/3", "2/3", 0.8927]], "relaxed_in": "r²SCAN", "before_relaxation": {"source": "a guess, made by putting other elements into another crystal's structure, and relaxing or resizing it with learned potentials", "space_group": "P-3m1", "cell": {"a": 4.248, "c": 19.227}, "sites": [["Ac", "1a", 0, 0, 0], ["Ac", "2c", 0, 0, 0.3845], ["Al", "2d", "1/3", "2/3", 0.1422], ["Al", "2d", "1/3", "2/3", 0.76], ["Si", "2d", "1/3", "2/3", 0.2742], ["Si", "2d", "1/3", "2/3", 0.5042], ["Si", "2d", "1/3", "2/3", 0.8926]]}}, "values": {"formation_energy_eV_per_atom": -0.457, "energy_above_hull_meV_per_atom": 1, "cohesive_energy_eV_per_atom": 4.53, "band_gap_eV": 0.0, "states_at_fermi_level_per_eV_per_atom": 0.32, "unenhanced_sommerfeld_coefficient_mJ_per_K2_per_mol_of_atoms": 0.76, "density_g_per_cm3": 5.28, "volume_Å3_per_atom": 23.17, "magnetic_order": "none", "formation_energy_with_spin_orbit_eV_per_atom": -0.456, "band_gap_with_spin_orbit_eV": 0.0, "states_at_fermi_level_with_spin_orbit_per_eV_per_atom": 0.33, "dimensions_of_bonding": 3, "is_polar": false, "nearest_neighbours_Å": {"Si–Si": 2.46, "Al–Si": 2.53, "Ac–Si": 3.21}, "neighbours": {"Ac1": "6 Si at 3.21 Å and 6 Al at 3.65 Å", "Ac2": "9 Si (3 at 3.26, 3 at 3.28 and 3 at 3.34 Å) and 3 Al at 3.73 Å", "Al1 and Al2": "4 Si at 2.53 to 2.54 Å, 3 Al at 3.10 Å and 3 Ac at 3.65 to 3.73 Å", "Si1 and Si3": "4 Al at 2.53 to 2.54 Å and 3 Ac at 3.21 to 3.26 Å", "Si2": "3 Si at 2.46 Å and 6 Ac (3 at 3.28 and 3 at 3.34 Å)"}, "lowest_mixture_of_other_formulas": [{"formula": "Ac2Al3Si3", "space_group": "P3m1", "share_of_atoms": 0.615, "formation_energy_eV_per_atom": -0.5, "structure_is_from": "our own calculations"}, {"formula": "AcAlSi2", "space_group": "P-3m1", "share_of_atoms": 0.308, "formation_energy_eV_per_atom": -0.49, "structure_is_by_analogy": true}, {"formula": "Si", "share_of_atoms": 0.077}], "energy_above_that_mixture_meV_per_atom": 1}, "notes_on_the_results": {"notes": ["The relaxed crystal is itself among the listed phases, one built by analogy with a form of La₃Al₄Si₆.", "No moments survive from a start with parallel spins."]}, "run_times": {"relaxation_and_ground_state": ["The learned potential PET-MAD, first guess at the structure, which DFT may not use (13 atoms): 13 s on 4 vCPUs (AMD EPYC).", "r²SCAN single point, 4 runs (13 atoms): from 13 s (144 k-points, light settings) to 41 s (288 k-points) on 4 vCPUs (Intel Xeon), summing to 1.9 min.", "r²SCAN relaxation (13 atoms, 162 k-points, 5 steps): 26 s on 16 vCPUs (Intel Xeon).", "r²SCAN single point with band energies (13 atoms, 162 k-points, bands at 102 k-points): 17 s on 16 vCPUs (Intel Xeon).", "r²SCAN single point with density of states (13 atoms, 98 k-points, 784-point k-mesh for the density of states): 13 s on 16 vCPUs (Intel Xeon).", "r²SCAN+SOC single point with density of states (13 atoms, 98 k-points, 784-point k-mesh for the density of states): 2.4 min on 16 vCPUs (Intel Xeon).", "Together these used 62 vCPU-minutes."]}}